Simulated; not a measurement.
{"formula": "Hf3Au2Ga4", "space_group": "C2/m", "property": "electric field gradients and quadrupole couplings", "method": {"name": "r²SCAN", "program": "dft", "known_error": "These runs use's own PAW data, which differ from the ground state's."}, "notes": ["The gradients are for atoms at rest. Vzz is the tensor's principal value of largest size. A coupling is the size of eQVzz/h, for the isotope's tabulated quadrupole moment Q (Stone, IAEA, INDC(NDS)-0833, 2021). A site's number counts its element's sites in the structure's order.", "Spin–orbit coupling is left out, which can move the gradients at and beside Hf and Au. In our tests it moved some heavy elements' by next to nothing, and Bi's in Bi₂Se₃ by over half."], "values": {"sites": {"Hf1": {"Vzz_1e21_V_per_m2": -25.4, "asymmetry": 0.25, "isotope": "177Hf", "quadrupole_coupling_size_MHz": 2071, "highest_NQR_line_MHz": 441}, "Hf2": {"Vzz_1e21_V_per_m2": -23.2, "asymmetry": 0.2, "isotope": "177Hf", "quadrupole_coupling_size_MHz": 1888, "highest_NQR_line_MHz": 403}, "Au": {"Vzz_1e21_V_per_m2": 10.8, "asymmetry": 0.11, "Vzz_axis": "at 85° to its shortest bond (to Ga)", "isotope": "197Au", "quadrupole_coupling_size_MHz": 142, "highest_NQR_line_MHz": 71.4}, "Ga1": {"Vzz_1e21_V_per_m2": 6.73, "asymmetry": 0.66, "isotope": "69Ga", "quadrupole_coupling_size_MHz": 27.8, "highest_NQR_line_MHz": 14.9}, "Ga2": {"Vzz_1e21_V_per_m2": -4.62, "asymmetry": 0.6, "isotope": "69Ga", "quadrupole_coupling_size_MHz": 19.1, "highest_NQR_line_MHz": 10.1}}}, "structure": {"cell": {"a": 9.865, "b": 4.391, "c": 8.22, "beta": 117.44}, "sites": [["Hf", "2a", 0, 0, 0], ["Hf", "4i", 0.3397, 0, 0.3255], ["Au", "4i", 0.3761, 0, 0.7128], ["Ga", "4i", 0.063, 0, 0.3972], ["Ga", "4i", 0.2761, 0, 0.9464]], "relaxed_in": "r²SCAN", "starting_structure": "a calculated one from the Alexandria database"}, "ground_state": {"method": "r²SCAN", "program": "dft", "energy_above_hull_meV_per_atom": null, "magnetic_order": "none"}, "notes_on_the_results": {"notes": ["By Löwdin's projections in the DFT code, Au's d orbitals hold 9.49 electrons, and dxy + dx²−y² − (dxz + dyz)/2 − dz² is −0.08, with z along the axis of Vzz. These counts move charge from anions to cations, so they compare only between sites with like neighbours, and to about 0.03 electron. A positive imbalance makes Vzz more positive, but uneven p orbitals, which aren't counted, often outweigh it.", "The gradient at Au is less sure than the known error says. Those of linear gold(I) were 11 to 38% too small, and those of square-planar gold(III) up to 1.9 mm/s off, most of all where the measured one is near zero.", "At Hf1, Hf2, Ga1 and Ga2, a coarser mesh of k-points may change the gradient by up to a quarter, or by 0.04 × 10²¹ V/m² where it is small.", "The remaining notes are on the crystal's structure and ground state.", "We don't give the energy above the hull, which is in doubt."]}, "run_times": {"this_property": ["r²SCAN single point with electric field gradients (9 atoms, 2,673 k-points): 44 s on 16 vCPUs (Intel Xeon).", "r²SCAN single point with electric field gradients on a coarser k-mesh as a check (9 atoms, 1,344 k-points): 53 s on 16 vCPUs (Intel Xeon).", "r²SCAN single point (9 atoms, 576 k-points): 28 s on 16 vCPUs (Intel Xeon).", "Together these used 33 vCPU-minutes."]}}